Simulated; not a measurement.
{"material": "amorphous SiO₂/largely crystalline HfO₂ with an oxide layer of 50% Be and 50% In", "family": "dipole layers between amorphous silica and largely crystalline hafnia", "design": {"dopant": "Be", "codopant": "In", "share": 50}, "added_cations_1e14_per_cm2": {"Be": 3.63, "In": 3.63}, "method": "Learned potentials made this structure. NEP89 quenched the two films, and PET-MAD relaxed them, and then, with every mass set to 25 u, melted the middle of the stack at 5000 K, held it at 3200 K for 4.5 ps, cooled it to 1400 K in 9 ps and then to 100 K, and relaxed it. r²SCAN at 500 eV (PAW, Γ point, dipole correction) then relaxed it for up to 12 steps, towards 0.12 eV/Å. Atoms tagged 0 stayed where the potentials put them, and those tagged 2 moved as one body. The undoped stacks' and crystalline oxides' values were calculated beforehand in the DFT code, with the same PAW files. A threshold shift is the vacuum step of a blank, which is the same stack with a layer of HfO₂, less this stack's.", "check_against_measurements": "This method missed its check: for six elements, differences between mean shifts were 0.32 V off, where 0.25 was allowed and predicting no change gives 0.44. That supports a large change's direction, and not its size. The other quantities are unchecked. No measured shift was compared for Be. No measured shift was compared for In.", "limits": "There is no silicon channel, gate metal or fixed charge, and the layer was put at the interface by hand. The potentials have no explicit long-range electrostatics. PET-MAD's energies favour large dipoles more than r²SCAN's do, so it probably exaggerates differences between layers. The slab's free faces can set its gap. The melt's height is fixed by an assumed volume for each oxide, which the added thickness mostly repeats.", "note": "This is one small glass. Its step scatters from glass to glass by 0.6 to 1.2 V, depending on the layer, so only the mean of many is a prediction. A state's shares are as the DFT code divides it among the atoms, and another division would give other shares.", "zero_of_the_shifts": "The blank only adds HfO₂ to HfO₂, which should shift nothing, yet its vacuum step lies 0.26 ± 0.05 V from that of the stack with no layer, for an unknown cause. So the zero of these shifts is unsure by about that much, and those from the blank were mostly more negative than the measured ones. This layer's mean shift is negative from the blank and positive from the stack with no layer, so the calculation doesn't show which way it moves a threshold.", "threshold_shift_of_all_cells_V": {"mean": -0.078, "standard_error": 0.077, "cells": 125, "mean_from_the_stack_with_no_layer": 0.182}, "r2SCAN": {"vacuum_step_hafnia_less_silica_eV": -2.124, "slab_gap_eV": 3.646, "highest_filled_state_shares": {"O": 0.95, "Si": 0.02, "Hf": 0.01, "In": 0.01, "Be": 0.01}, "lowest_empty_state_shares": {"O": 0.54, "Si": 0.03, "Hf": 0.08, "In": 0.33, "Be": 0.02}, "threshold_shift_V": 1.174, "largest_force_left_eV_per_angstrom": 0.083, "dopants": {"Be": {"effective_coordination_number": 3.33, "oxygen_bond_angstrom": 1.586, "share_of_its_oxygens_on_Si": 0.79, "share_of_its_oxygens_on_Hf": 0.29}, "In": {"effective_coordination_number": 4.93, "oxygen_bond_angstrom": 2.145, "share_of_its_oxygens_on_Si": 0.4, "share_of_its_oxygens_on_Hf": 0.6}}, "Si_O_Si_bridges": 39, "oxygens_on_one_Si": 18, "O_O_bonds": 0}, "structure_from_the_learned_potentials": {"cell_angstrom": [10.5, 10.5, 28.0], "elements": "O O O O Si O O Si O O O Si O O Si O O Si O O O O O O O O O O Si O Si O Si O O Si O Si O O O O Si O Si O O Si O O Si Si Si O O Si O O O O O Si Si O Si Si O Si Si Si O O O O O O O O O O Hf Hf Hf Hf Hf O Hf O O Hf Hf O O O O O O O O Hf O O O Hf Hf O Hf O O Hf Hf O Hf O O Hf O O O O O O Hf O O Hf Hf Hf O O Hf Hf Hf O Hf O O O O O O O O O In O Be O In O O O Be Be Be In O O O O O In", "tags": "010000101011000010001100101101100111011101101010101010001111111000110110212121212221211122121222221122121221111222212111122112112111222211111221111111111111111111", "positions_angstrom": [[1.927, 1.31, 7.664], [5.656, 7.635, 14.242], [3.949, 4.829, 5.893], [0.362, 1.265, 5.543], [1.901, 1.433, 6.031], [4.692, 8.739, 5.409], [5.936, 6.727, 11.778], [2.369, 4.428, 6.023], [5.943, 2.617, 13.125], [0.579, 6.617, 7.467], [9.736, 8.196, 14.235], [6.256, 7.075, 10.208], [9.398, 4.539, 7.244], [5.057, 4.369, 8.094], [8.849, 8.543, 6.089], [2.846, 0.21, 5.517], [1.472, 1.433, 16.33], [0.757, 1.27, 8.781], [10.086, 7.746, 5.368], [2.122, 8.178, 5.888], [7.169, 0.746, 14.503], [0.031, 6.403, 12.458], [7.41, 8.107, 5.456], [7.438, 3.297, 8.469], [5.5, 3.465, 10.45], [5.612, 6.641, 6.703], [4.986, 7.825, 9.493], [0.909, 8.794, 11.649], [5.364, 5.053, 6.663], [0.423, 4.997, 9.602], [4.033, 3.276, 11.116], [6.166, 9.104, 7.527], [8.04, 3.655, 6.992], [2.842, 3.888, 10.164], [9.963, 7.318, 9.942], [8.941, 8.373, 9.349], [9.86, 1.13, 7.976], [0.717, 2.596, 15.4], [3.776, 1.675, 11.269], [0.545, 2.519, 9.718], [2.357, 2.89, 5.47], [0.332, 0.882, 12.062], [6.376, 6.466, 13.311], [6.804, 4.389, 6.182], [1.228, 3.805, 10.34], [1.598, 4.3, 7.479], [3.424, 9.608, 11.553], [5.981, 8.136, 6.219], [5.83, 0.174, 12.126], [1.528, 5.65, 5.268], [4.525, 0.223, 11.156], [9.491, 1.085, 6.389], [6.225, 4.155, 9.193], [8.904, 10.156, 5.937], [3.611, 9.394, 7.715], [0.962, 7.053, 5.95], [3.836, 4.084, 12.528], [9.362, 9.774, 10.195], [7.458, 8.114, 9.961], [1.213, 0.045, 9.718], [6.731, 5.649, 9.575], [5.93, 1.07, 13.491], [2.445, 8.633, 12.393], [8.875, 8.168, 7.663], [4.966, 9.235, 8.606], [0.256, 5.11, 7.982], [2.858, 7.085, 12.26], [9.573, 6.642, 13.792], [3.306, 9.262, 6.116], [0.247, 10.202, 10.977], [5.044, 10.47, 9.636], [8.444, 2.309, 6.169], [2.371, 6.535, 22.67], [1.947, 2.582, 18.737], [2.366, 1.286, 22.672], [2.21, 5.978, 14.904], [5.868, 8.975, 22.728], [2.259, 5.373, 19.129], [4.116, 1.325, 20.718], [1.0, 3.661, 11.964], [9.369, 5.164, 21.198], [4.119, 2.579, 22.302], [0.62, 7.827, 22.3], [7.688, 2.768, 18.809], [7.617, 7.828, 22.3], [9.771, 2.488, 18.232], [0.586, 0.875, 18.241], [9.11, 4.929, 19.039], [7.618, 1.328, 20.717], [0.619, 2.577, 22.301], [0.864, 7.523, 18.638], [2.369, 8.976, 22.732], [9.689, 0.431, 16.542], [0.62, 4.049, 20.912], [0.615, 1.327, 20.716], [2.369, 3.727, 22.73], [9.367, 6.532, 22.67], [7.616, 6.578, 20.715], [10.073, 5.606, 14.875], [3.405, 1.674, 15.39], [5.867, 6.534, 22.67], [9.369, 3.723, 22.723], [2.455, 0.033, 19.073], [2.371, 10.414, 21.203], [6.228, 7.906, 16.202], [5.868, 1.286, 22.672], [5.868, 5.164, 21.199], [0.839, 9.174, 17.526], [7.219, 3.364, 16.812], [7.758, 6.388, 18.525], [3.949, 2.392, 18.782], [7.618, 9.301, 20.912], [5.869, 10.414, 21.202], [9.369, 8.972, 22.723], [5.869, 3.726, 22.727], [7.696, 9.657, 18.469], [4.116, 6.576, 20.713], [4.228, 4.103, 17.666], [7.785, 9.102, 16.494], [5.966, 5.46, 19.099], [5.841, 2.767, 19.301], [4.118, 4.049, 20.913], [4.118, 7.826, 22.3], [4.628, 6.38, 16.561], [0.643, 6.252, 17.24], [7.619, 2.579, 22.301], [4.059, 9.607, 18.255], [8.217, 1.613, 15.909], [4.119, 9.299, 20.913], [3.009, 7.841, 18.529], [5.666, 4.568, 16.196], [4.066, 6.04, 18.532], [9.37, 10.414, 21.2], [0.622, 9.3, 20.914], [2.369, 5.164, 21.2], [7.618, 4.05, 20.911], [5.758, 10.253, 19.134], [1.698, 2.351, 14.079], [4.094, 1.098, 17.242], [9.444, 10.433, 19.172], [4.542, 0.633, 14.282], [9.369, 1.282, 22.673], [0.618, 6.575, 20.716], [6.317, 7.977, 18.305], [3.454, 7.612, 14.967], [9.142, 7.85, 18.611], [5.03, 3.762, 13.578], [2.402, 9.048, 13.958], [9.941, 8.984, 16.006], [4.458, 8.973, 16.389], [7.46, 1.057, 17.774], [1.082, 3.961, 16.193], [0.113, 7.372, 11.268], [0.949, 2.158, 12.644], [0.856, 5.532, 15.744], [1.987, 5.331, 12.954], [7.198, 6.126, 16.567], [4.431, 3.331, 15.128], [9.688, 2.548, 14.954], [7.98, 6.482, 13.407], [5.817, 5.117, 14.094], [0.614, 4.162, 18.273]]}, "structure_after_r2SCAN": {"cell_angstrom": [10.5, 10.5, 28.0], "elements": "O O O O Si O O Si O O O Si O O Si O O Si O O O O O O O O O O Si O Si O Si O O Si O Si O O O O Si O Si O O Si O O Si Si Si O O Si O O O O O Si Si O Si Si O Si Si Si O O O O O O O O O O Hf Hf Hf Hf Hf O Hf O O Hf Hf O O O O O O O O Hf O O O Hf Hf O Hf O O Hf Hf O Hf O O Hf O O O O O O Hf O O Hf Hf Hf O O Hf Hf Hf O Hf O O O O O O O O O In O Be O In O O O Be Be Be In O O O O O In", "tags": "010000101011000010001100101101100111011101101010101010001111111000110110212121212221211122121222221122121221111222212111122112112111222211111221111111111111111111", "positions_angstrom": [[1.927, 1.31, 7.664], [5.601, 7.598, 14.161], [3.949, 4.829, 5.893], [0.362, 1.265, 5.543], [1.901, 1.433, 6.031], [4.692, 8.739, 5.409], [5.837, 6.672, 11.714], [2.369, 4.428, 6.023], [5.923, 2.599, 13.132], [0.579, 6.617, 7.467], [9.599, 8.191, 13.99], [6.228, 7.06, 10.175], [9.398, 4.539, 7.244], [5.057, 4.369, 8.094], [8.849, 8.543, 6.089], [2.846, 0.21, 5.517], [1.329, 1.383, 16.234], [0.757, 1.27, 8.781], [10.086, 7.746, 5.368], [2.122, 8.178, 5.888], [7.14, 0.693, 14.461], [0.014, 6.342, 12.388], [7.41, 8.107, 5.456], [7.438, 3.297, 8.469], [5.489, 3.469, 10.442], [5.612, 6.641, 6.703], [4.96, 7.821, 9.474], [0.898, 8.765, 11.614], [5.364, 5.053, 6.663], [0.412, 5.002, 9.6], [4.011, 3.276, 11.077], [6.166, 9.104, 7.527], [8.04, 3.655, 6.992], [2.825, 3.897, 10.129], [9.928, 7.307, 9.927], [8.907, 8.363, 9.338], [9.86, 1.13, 7.976], [0.618, 2.564, 15.31], [3.75, 1.677, 11.238], [0.541, 2.513, 9.718], [2.357, 2.89, 5.47], [0.293, 0.847, 12.05], [6.297, 6.411, 13.239], [6.804, 4.389, 6.182], [1.217, 3.806, 10.319], [1.598, 4.3, 7.479], [3.394, 9.626, 11.579], [5.981, 8.136, 6.219], [5.818, 0.172, 12.084], [1.528, 5.65, 5.268], [4.499, 0.225, 11.14], [9.491, 1.085, 6.389], [6.227, 4.154, 9.186], [8.904, 10.156, 5.937], [3.611, 9.394, 7.715], [0.962, 7.053, 5.95], [3.795, 4.073, 12.492], [9.334, 9.758, 10.185], [7.429, 8.107, 9.963], [1.192, 0.033, 9.71], [6.738, 5.649, 9.539], [5.906, 1.045, 13.46], [2.386, 8.702, 12.436], [8.875, 8.168, 7.663], [4.966, 9.235, 8.606], [0.256, 5.11, 7.982], [2.864, 7.146, 12.487], [9.478, 6.599, 13.666], [3.306, 9.262, 6.116], [0.216, 10.18, 10.954], [5.02, 10.473, 9.628], [8.444, 2.309, 6.169], [2.165, 6.443, 22.56], [1.739, 2.503, 18.664], [2.161, 1.194, 22.563], [2.073, 5.952, 14.895], [5.663, 8.883, 22.619], [2.1, 5.239, 19.039], [3.91, 1.233, 20.609], [0.976, 3.651, 11.938], [9.164, 5.072, 21.089], [3.913, 2.487, 22.193], [0.414, 7.735, 22.191], [7.488, 2.703, 18.73], [7.412, 7.736, 22.19], [9.58, 2.431, 18.044], [0.399, 0.811, 18.111], [8.885, 4.818, 18.947], [7.412, 1.236, 20.608], [0.414, 2.485, 22.192], [0.604, 7.528, 18.524], [2.164, 8.884, 22.622], [9.532, 0.415, 16.418], [0.415, 3.957, 20.803], [0.409, 1.235, 20.607], [2.164, 3.635, 22.62], [9.162, 6.44, 22.561], [7.41, 6.486, 20.606], [9.932, 5.639, 14.83], [3.296, 1.595, 15.283], [5.662, 6.442, 22.561], [9.164, 3.631, 22.614], [2.215, -0.081, 18.97], [2.166, 10.322, 21.094], [6.082, 7.851, 16.121], [5.663, 1.194, 22.563], [5.663, 5.072, 21.09], [0.625, 9.11, 17.331], [7.054, 3.333, 16.75], [7.569, 6.323, 18.437], [3.746, 2.37, 18.684], [7.413, 9.209, 20.803], [5.663, 10.322, 21.093], [9.164, 8.88, 22.614], [5.664, 3.634, 22.618], [7.525, 9.606, 18.354], [3.911, 6.484, 20.604], [4.038, 4.046, 17.564], [7.689, 8.983, 16.415], [5.768, 5.392, 18.979], [5.647, 2.7, 19.229], [3.913, 3.957, 20.803], [3.913, 7.734, 22.191], [4.482, 6.341, 16.473], [0.452, 6.176, 17.202], [7.414, 2.487, 22.191], [3.855, 9.555, 18.149], [8.121, 1.67, 15.837], [3.913, 9.207, 20.804], [2.81, 7.777, 18.405], [5.507, 4.535, 16.13], [3.852, 5.984, 18.425], [9.165, 10.322, 21.091], [0.417, 9.208, 20.804], [2.164, 5.072, 21.09], [7.413, 3.958, 20.802], [5.565, 10.176, 19.025], [1.64, 2.329, 14.012], [3.893, 1.048, 17.174], [9.27, 10.362, 19.061], [4.517, 0.592, 14.235], [9.164, 1.19, 22.564], [0.412, 6.483, 20.606], [6.176, 7.917, 18.215], [3.324, 7.586, 14.854], [8.971, 7.761, 18.607], [4.966, 3.717, 13.548], [2.264, 9.163, 13.989], [9.787, 9.037, 15.734], [4.311, 8.928, 16.301], [7.304, 0.998, 17.663], [0.954, 3.93, 16.106], [0.094, 7.355, 11.236], [0.888, 2.147, 12.592], [0.708, 5.506, 15.695], [1.951, 5.295, 12.946], [7.039, 6.068, 16.479], [4.311, 3.262, 15.054], [9.604, 2.529, 14.817], [7.904, 6.377, 13.258], [5.722, 5.082, 14.048], [0.426, 4.104, 18.183]]}, "run_times": ["melt and quench of 2 cells with the learned potential PET-MAD, 64 runs (162 atoms): 2,107 to 5,176 s each on 4 vCPUs (AMD EPYC, Intel Xeon).", "r²SCAN relaxation, 128 runs (162 atoms): 114 to 849 s each on 16 vCPUs (AMD EPYC, Intel Xeon).", "HSE06 single point, 4 runs (162 atoms): 663 to 802 s each on 16 vCPUs (Intel Xeon)."]}